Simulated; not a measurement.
{"formula": "Ba2CoMnAl2F14", "space_group": "C2/c", "property": "band gap", "method": {"name": "HSE06, without phonons or spin–orbit coupling", "program": "dft", "known_error": "In our tests on 44 magnetic insulators of 3d metals, HSE06 missed the measured gap, mostly an edge of absorption, by 0.7 eV on average, and was usually too wide."}, "notes": ["Excitations within a partly filled d shell can absorb light far below this gap.", "Coordinates of k are in the reciprocal axes of the conventional cell.", "The remaining notes are on the crystal's structure and ground state.", "r²SCAN+U can choose the wrong magnetic order, or give one to a crystal that really has none."], "caution": "The crystal's structure or ground state is in some doubt; see the notes after the results.", "structure": {"cell": {"a": 13.656, "b": 5.175, "c": 14.365, "beta": 91.39}, "sites": [["Ba", "8f", 0.1904, 0.4613, 0.1198], ["Co", "4a", 0, 0, 0], ["Mn", "4e", 0, 0.9497, 0.25], ["Al", "8f", 0.1173, 0.5046, 0.3754], ["F", "8f", 0.0043, 0.4073, 0.6581], ["F", "8f", 0.0616, 0.0657, 0.126], ["F", "8f", 0.0799, 0.3222, 0.4756], ["F", "8f", 0.1199, 0.2281, 0.3003], ["F", "8f", 0.1222, 0.207, 0.952], ["F", "8f", 0.1607, 0.2895, 0.7818], ["F", "8f", 0.2418, 0.4507, 0.4139]], "relaxed_in": "r²SCAN+U (U = 2.3 eV on Co and 1.7 eV on Mn)", "starting_structure": "a calculated one from the Materials Project"}, "values": {"band_gap_eV": 5.22, "gap_type": "direct", "valence_top_at": "zone-boundary point k = (0.5, 0.5, 0)", "conduction_bottom_at": "zone-boundary point k = (0.5, 0.5, 0)", "least_direct_gap_eV": 5.22, "sizes_of_the_largest_moments_within_atomic_spheres_μB": {"Mn": 4.25, "Co": 2.65}}, "ground_state": {"method": "r²SCAN+U", "program": "dft", "energy_above_hull_meV_per_atom": 0, "band_gap_eV": 4.02, "magnetic_order": "ferrimagnetic", "kind_of_order_is_decided_in_this_method": false}, "notes_on_the_results": {"notes": ["Both edges belong to the majority spin.", "The conduction bands are as low at Γ, to within 0.01 eV.", "The remaining notes are on the crystal's structure and ground state.", "The magnetic order is undecided, since the lowest states are too close to rank with confidence."]}, "run_times": {"this_property": ["HSE06 single point with band energies (40 atoms, 12 k-points, bands at 4 k-points, spin-polarised): 2.1 min on 16 vCPUs (AMD EPYC)."]}}